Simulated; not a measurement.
{"formula": "Y4Al4O11", "space_group": "P1", "property": "piezoelectric response", "method": {"name": "r²SCAN, from the Berry phases and stresses of strained cells, the Born charges and the vibrations at Γ, at 0 K", "program": "dft", "known_error": "In our tests of r²SCAN on three crystals like wurtzite, d₃₃ was 2 to 20% from the measured one, and a soft crystal's coefficients, or those whose electrons' and atoms' parts largely cancel, can be much further off."}, "notes": ["The coefficients are the independent ones of one domain, in Voigt's notation, with x along a and y in the plane of a and b. e is for a held strain, and d for a free crystal. Both change sign in the inverted crystal.", "The remaining notes are on the crystal's structure and ground state.", "The gap in r²SCAN is typically 20 to 30% too narrow, by our tests."], "values": {"largest_longitudinal_e_C_per_m2": 0.31, "largest_longitudinal_d_pC_per_N": 1.4, "largest_shear_d_pC_per_N": 3.8, "size_of_hydrostatic_d_pC_per_N": 0.7, "largest_longitudinal_g_mV_m_per_N": 7.8, "largest_thickness_coupling_k2_percent": 0.2, "largest_shear_thickness_coupling_k2_percent": 0.6, "largest_clamped_film_e31f_C_per_m2": 0.53, "largest_harvesting_figure_GPa": 1.6, "e_C_per_m2": {"e11": -0.2, "e12": 0.3, "e13": 0.01, "e14": -0.21, "e15": 0.19, "e16": -0.03, "e21": 0.18, "e22": -0.07, "e23": 0.07, "e24": 0.16, "e25": -0.12, "e26": -0.06, "e31": -0.09, "e32": -0.11, "e33": -0.01, "e34": -0.04, "e35": 0.01, "e36": -0.07}, "d_pC_per_N": {"d11": -1.0, "d12": 1.7, "d13": -0.1, "d14": -1.5, "d15": 1.5, "d16": -0.5, "d21": 0.6, "d22": -0.6, "d23": 0.2, "d24": 1.1, "d25": -0.9, "d26": -0.6, "d31": -0.2, "d32": -0.4, "d33": 0.2, "d34": -0.2, "d35": 0.1, "d36": -0.7}}, "structure": {"cell": {"a": 5.183, "b": 5.309, "c": 7.375, "alpha": 89.96, "beta": 89.92, "gamma": 89.84}, "sites": [["Y", "1a", 0, 0, 0], ["Y", "1a", 0.0222, 0.1017, 0.5], ["Y", "1a", 0.4956, 0.6001, 0.5039], ["Y", "1a", 0.5221, 0.4998, 0.0019], ["Al", "1a", 0.0102, 0.5513, 0.2509], ["Al", "1a", 0.0111, 0.5493, 0.7503], ["Al", "1a", 0.5112, 0.0492, 0.751], ["Al", "1a", 0.5113, 0.0505, 0.2516], ["O", "1a", 0.0941, 0.5709, 0.0002], ["O", "1a", 0.2194, 0.8424, 0.294], ["O", "1a", 0.2186, 0.8432, 0.707], ["O", "1a", 0.3032, 0.3432, 0.2966], ["O", "1a", 0.4267, 0.0738, 0], ["O", "1a", 0.5908, 0.0321, 0.5018], ["O", "1a", 0.7177, 0.7579, 0.7944], ["O", "1a", 0.7194, 0.7603, 0.2058], ["O", "1a", 0.8018, 0.2588, 0.7934], ["O", "1a", 0.8037, 0.2583, 0.2066], ["O", "1a", 0.9266, 0.531, 0.5004]], "relaxed_in": "r²SCAN", "starting_structure": "a calculated one from the Open Quantum Materials Database"}, "ground_state": {"method": "r²SCAN", "program": "dft", "energy_above_hull_meV_per_atom": 82, "magnetic_order": "none"}, "notes_on_the_results": {"notes": ["Elastic constants, with the atoms free and no field: C₁₁ = 349, C₁₂ = 115, C₁₃ = 137, C₂₂ = 263, C₂₃ = 122, C₃₃ = 342, C₄₄ = 158, C₅₅ = 138 and C₆₆ = 95.5 GPa, among others.", "The longitudinal e is largest in size along (x, y, z) = (−0.83, 0.33, 0.45), at +0.31 C/m². Of that, +0.03 comes from the electrons with the atoms held, and +0.28 from the atoms' shifts, to which the vibration at 310 cm⁻¹ (59% O and 39% Al, by kinetic energy) gives +0.20.", "A plate's most nearly longitudinal thickness vibration has a coupling k² of up to 0.2%, with the plate's normal along (x, y, z) = (−0.82, 0.41, 0.40). Along it, the static permittivity with the cell held is 20.0, and the stiffness against stretching is 345 GPa. A shear thickness vibration's k² is up to 0.6%, with the normal along (x, y, z) = (0.79, −0.59, 0.19). Its motion is along (x, y, z) = (−0.30, 0.00, 0.95), with an e of 0.36 C/m² in size and a stiffness at zero field of 131 GPa. The static permittivity along that normal is 20.6.", "In a film that its substrate holds in the plane, the transverse coefficient e₃₁,f, which is the charge on its faces for a stretch in the plane, is up to 0.53 C/m² in size, with the film's normal along (x, y, z) = (−0.91, 0.23, 0.33). With that normal, e₃₁,f is −0.53 C/m² for a stretch along (x, y, z) = (0.03, 0.85, −0.52), against −0.09 for one across that. Of the −0.53, −0.04 comes from the electrons with the atoms held, and −0.49 from the atoms' shifts. The harvesting figure e₃₁,f²/ε is up to 1.6 GPa, with the normal along (x, y, z) = (−0.90, 0.24, 0.36), where the film's relative permittivity is 20.1.", "In size, the largest longitudinal d is 1.4 pC/N, along (x, y, z) = (−0.89, 0.20, 0.42). The largest voltage coefficient g of a plate with electrodes on its faces, which is d over the free crystal's permittivity, both along its normal, is 7.8 mV m/N, along (x, y, z) = (−0.87, 0.20, 0.45). The largest shear coefficient of any cut is 3.8 pC/N in size, with the field along (x, y, z) = (−0.76, 0.65, 0.00), and the shear in a plane that contains the field. The hydrostatic coefficient, which is the polarisation that an equal pressure on all sides gives, is 0.7 pC/N in size."]}, "run_times": {"this_property": ["r²SCAN DFPT Γ-point phonons, permittivity and Born charges with their ground state (19 atoms, 72 k-points, further k-points of its own for the field's response): 58 s on 16 vCPUs (AMD EPYC).", "r²SCAN single point with Berry-phase polarisation, 13 runs (19 atoms, 100 k-points): 8 to 14 s each on 16 vCPUs, summing to 2.3 min.", "Together these used 53 vCPU-minutes."]}}